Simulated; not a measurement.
{"formula": "CrRh4IrGa2", "space_group": "P4/mmm", "property": "electric field gradients and quadrupole couplings", "method": {"name": "r²SCAN", "program": "dft", "known_error": "These runs use the DFT code's usual PAW data, as the ground state did."}, "notes": ["The gradients are for atoms at rest. Vzz is the tensor's principal value of largest size. A coupling is the size of eQVzz/h, for the isotope's tabulated quadrupole moment Q (Stone, IAEA, INDC(NDS)-0833, 2021). A site's number counts its element's sites in the structure's order.", "Spin–orbit coupling is left out, which can move the gradients at and beside Ir. In our tests it moved some heavy elements' by next to nothing, and Bi's in Bi₂Se₃ by over half.", "The gradients are those of the magnetic state, whose order, uneven filling of the orbitals or slight distortion can give a site a gradient or an asymmetry that the structure's symmetry forbids. Where it makes a site's atoms differ, the largest is given. An NQR line leaves out the hyperfine field of that order, which would split it.", "The remaining notes are on the crystal's structure and ground state.", "r²SCAN puts the magnetic metals Cr, Fe and Co too low in energy beside many of their compounds, so one that has been made can seem unstable, most of all where that element is among its competing phases.", "r²SCAN can give a metal moments that are too large, or that the real one lacks, and can choose the wrong order."], "caution": "Some of these results are doubtful; see the notes after them.", "values": {"sites": {"Cr": {"Vzz_1e21_V_per_m2": -1.69, "asymmetry": 0.0, "isotope": "53Cr", "quadrupole_coupling_size_MHz": 6.14, "highest_NQR_line_MHz": 3.07}, "Rh": {"Vzz_1e21_V_per_m2": 3.45, "asymmetry": 0.95}, "Ir": {"Vzz_1e21_V_per_m2": -11.0, "asymmetry": 0.0, "Vzz_axis": "along c", "isotope": "191Ir", "quadrupole_coupling_size_MHz": 217, "highest_NQR_line_MHz": 109}, "Ga1": {"Vzz_1e21_V_per_m2": 0.26, "asymmetry": 0.0, "isotope": "69Ga", "quadrupole_coupling_size_MHz": 1.09, "highest_NQR_line_MHz": 0.545}, "Ga2": {"Vzz_1e21_V_per_m2": -1.71, "asymmetry": 0.0, "isotope": "69Ga", "quadrupole_coupling_size_MHz": 7.06, "highest_NQR_line_MHz": 3.53}}}, "structure": {"cell": {"a": 3.886, "c": 7.244}, "sites": [["Cr", "1a", 0, 0, 0], ["Rh", "4i", 0, 0.5, 0.2431], ["Ir", "1d", 0.5, 0.5, 0.5], ["Ga", "1b", 0, 0, 0.5], ["Ga", "1c", 0.5, 0.5, 0]], "relaxed_in": "r²SCAN", "starting_structure": "a calculated one from the Open Quantum Materials Database"}, "ground_state": {"method": "r²SCAN", "program": "dft", "energy_above_hull_meV_per_atom": 70, "magnetic_order": "antiferromagnetic", "kind_of_order_is_decided_in_this_method": false}, "notes_on_the_results": {"notes": ["By Löwdin's projections in the DFT code, Ir's d orbitals hold 7.88 electrons, and dxy + dx²−y² − (dxz + dyz)/2 − dz² is −0.03, with z along the axis of Vzz. These counts move charge from anions to cations, so they compare only between sites with like neighbours, and to about 0.03 electron. A positive imbalance makes Vzz more positive, but uneven p orbitals, which aren't counted, often outweigh it.", "The gradient at Ir is less sure than the known error says.", "At Cr, Rh, Ga1 and Ga2, a coarser mesh of k-points may change the gradient by up to a quarter, or by 0.04 × 10²¹ V/m² where it is small.", "Where the asymmetry is near 1, Vzz's sign and axis say little.", "The remaining notes are on the crystal's structure and ground state.", "The magnetic order is undecided, since the lowest states are too close to rank with confidence."]}, "run_times": {"this_property": ["r²SCAN single point with electric field gradients (16 atoms, 864 k-points, spin-polarised): 54 s on 16 vCPUs (Intel Xeon).", "r²SCAN single point with electric field gradients on a coarser k-mesh as a check (16 atoms, 392 k-points, spin-polarised): 92 s on 4 vCPUs (Intel Xeon).", "r²SCAN single point (16 atoms, 392 k-points, spin-polarised): 29 s on 16 vCPUs (Intel Xeon).", "Together these used 28 vCPU-minutes."]}}